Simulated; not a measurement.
{"step": "AlHCl2* → AlHCl* + Cl*", "face": "RuAl(100)", "about": "Part of a network of reactions for the thermal atomic layer deposition of RuAl on itself. The slab was cut from the crystal at rev-vdW-DF2's lattice (a = 2.993 Å), and is 8.8 Å thick, with its lowest 57% of atoms held and Al outermost. In rev-vdW-DF2 it had the lowest surface energy of 8 endings of 5 low-index faces that aren't polar, each in its smallest cell, at chemical potentials midway between those of the film's equilibria with its two neighbouring solids. In rev-vdW-DF2's tests of this slab with Cl, CO and an adatom, a finer k-mesh than the energies' moved an energy of adsorption by up to 0.02 eV (0.9%), a wider cell (where the site was the same) by 0.02 eV (0.9%), and more held layers by 0.02 eV (1.2%), where the percentages are of those energies' mean size.", "method": "Plane-wave PAW DFT in our DFT code. rev-vdW-DF2 made the structures and vibrations, from starts that learned potentials proposed, and r²SCAN+rVV10, optB88-vdW and RPBE are single points on those structures. optB88-vdW is close kin to rev-vdW-DF2, so their agreement shows little, and RPBE has no dispersion, so it binds large fragments too weakly. A star marks what is adsorbed. Each fragment is alone in its cell on a clean face, where a film that grows is crowded and rough. Energies are electronic, with no zero-point energy unless they say so. The slab is Al48Ru36, with its lowest 48 atoms held, in a cell of 1.07 nm² by 25 Å, with a dipole correction. Its k-mesh is 2×2 shifted for structures and 3×3 for energies, which are extrapolated from a Gaussian smearing of 0.2 eV. Each energy had a search for lower electronic states. rev-vdW-DF2's also tested for a magnet, and the other methods have spin only where it found one. Wavenumbers are with the slab held still, so by the reduced mass the stretch of a bond to one of its atoms is too low, by up to about half where that atom is much the lighter. Reactants and products are each at their lowest found, and apart, from runs that aren't among those timed here. Free molecules and solids were relaxed in rev-vdW-DF2 too, in cells and meshes of their own, and each method has one cutoff for them and the slab. Atoms count as bonded within 1.22 times the sum of their covalent radii plus 0.1 Å, and hollows of different stacking aren't told apart.", "search": "The learned potential PET-MAD began 18 scans and 40 guesses with the bonds half made, and refined the lowest, which it also tried at 24 other places. Another learned potential climbed from 32 copies of the lowest tops. DFT tried 3 of the lowest paths, and a lower one may exist. Moves between sites and conformers are taken to be faster than the step. One calculator jumped between all these structures, which is the likely cause of any warning on its trajectory's energy.", "known_errors": ["Against 15 barriers of small molecules on Ru, Rh, Ir and NiAl, derived from measurements (three are those of functionals that match molecular beams, one of them RPBE), the mean absolute error was 0.41 eV (46% of the mean size) in rev-vdW-DF2, 0.50 (55%) in r²SCAN+rVV10, 0.35 (39%) in optB88-vdW and 0.16 (18%) in RPBE. On average rev-vdW-DF2 put the 7 from the gas 0.56 eV (77%) too low, the 5 splittings on the surface 0.29 eV (31%) too low and the 3 recombinations 0.28 eV (22%) too high. In rev-vdW-DF2, 29 differences between them of over 0.2 eV (0.87 on average) were 58% off, and 86% had the right sign. So rev-vdW-DF2 missed our pass mark (0.2 eV and 25%, with differences under 50% off and 85% right in sign). RPBE met it. Trends between faces are barely tested. No measured case had a halogen, a precursor or a large ligand, or was on Mo or a silicide.", "In all 26 whole reactions that were checked against tabulated enthalpies (of metal halides, carbonyls and RuO₄), all four methods put the way from the gaseous precursor to the film too far uphill, by a mean 1.6 to 1.9 eV a molecule (47% to 57% of the mean size). Their spread doesn't show this error, and how it's shared among the steps is unknown.", "A random 162 steps were searched again on PET-MAD alone, about three times as hard and from another seed. In rev-vdW-DF2 its top was over 0.1 eV lower (about 14% of a typical barrier) in 24, and that much higher in 11. Only 10 of the lower ones were converged saddles that lead to the products, and those were at most 0.5 eV lower.", "As a test of the program alone, VASP made r²SCAN+rVV10 single points on the same structures for 1099 steps of smaller fragments without spin. Its barriers differed from our DFT code's by a mean 0.004 eV (0.6% of their mean size), and by at most 0.03."], "outcome": "The top is a saddle that was converged on DFT's forces, with a negative curvature along its mode. DFT relaxations from its two sides gave the structures before and after it. Those could stop at 0.05 eV/Å, so either may be a shelf and no true minimum.", "top_above_the_reactants_eV": {"rev-vdW-DF2": 0.59, "r²SCAN+rVV10": 0.92, "optB88-vdW": 0.56, "RPBE": 0.62, "range": "0.36 eV, 54% of their mean size (0.36 eV without RPBE)"}, "top_above_the_free_molecule_eV": {"rev-vdW-DF2": -1.94, "r²SCAN+rVV10": -1.82, "optB88-vdW": -1.97, "RPBE": -1.22, "range": "0.75 eV, 43% of their mean size (0.15 eV without RPBE)", "signs": "agree"}, "reaction_energy_eV": {"rev-vdW-DF2": 0.38, "r²SCAN+rVV10": 0.71, "optB88-vdW": 0.34, "RPBE": 0.31, "range": "0.40 eV, 92% of their mean size (0.37 eV without RPBE)", "signs": "agree"}, "rates": {"about": "By transition-state theory, at kT/h over the highest in free energy of the top and the two sides, with no tunnelling, diffusion or count of equivalent paths. Where two fragments meet, a constant is per site, and is to be multiplied by both coverages. The adsorbate's atoms vibrate harmonically on a rigid slab, with imaginary modes and those under 50 cm⁻¹ raised to that, which understates the entropy of what is loosely bound.", "°C": [200, 300, 400], "forward": {"rev-vdW-DF2_zero_point_change_to_the_top_eV": -0.03, "rev-vdW-DF2_prefactor_over_the_top_at_300_°C_per_s": "4.6e+12", "log10_rate_constant_per_s": {"rev-vdW-DF2": [6.7, 7.8, 8.5], "r²SCAN+rVV10": [3.2, 4.9, 6.1], "optB88-vdW": [7.0, 8.0, 8.8], "RPBE": [6.3, 7.5, 8.3], "range": [3.8, 3.1, 2.7], "range_without_RPBE": [3.8, 3.1, 2.7]}}, "backward": {"rev-vdW-DF2_zero_point_change_to_the_top_eV": 0.0, "rev-vdW-DF2_prefactor_over_the_top_at_300_°C_per_s": "9.1e+11", "log10_rate_constant_per_s": {"rev-vdW-DF2": [9.8, 10.2, 10.4], "r²SCAN+rVV10": [9.8, 10.1, 10.4], "optB88-vdW": [9.6, 10.0, 10.3], "RPBE": [8.6, 9.2, 9.6], "range": [1.2, 1.0, 0.8], "range_without_RPBE": [0.2, 0.2, 0.1]}}, "from_the_gas": {"about": "Of an ideal gas that is trapped at every collision, and then either leaves or takes this step, on 15 sites a nm².", "collisions_per_site_and_s_at_10_Pa": [8100.0, 7400.0, 6800.0], "log10_chance_per_collision": {"rev-vdW-DF2": [0.0, 0.0, 0.0], "r²SCAN+rVV10": [0.0, 0.0, 0.0], "optB88-vdW": [0.0, 0.0, 0.0], "RPBE": [0.0, 0.0, 0.0], "range": [0.0, 0.0, 0.0], "range_without_RPBE": [0.0, 0.0, 0.0]}}}, "in_rev-vdW-DF2": {"apart": {"AlHCl2*": "Al to 4 Al and 1 Ru; Cl to 1 Al (×2); H to 1 Al", "AlHCl*": "Al to 4 Al and 1 Ru; Cl to 1 Al; H to 1 Al", "Cl*": "Cl to 1 Al"}, "along_the_path": {"before": {"eV_against_the_top_on_the_structures_mesh": -0.63, "parting_Al1–Cl2_Å": 2.22, "bonded": "Al to 4 Al and 1 Ru; Cl to 1 Al (×2); H to 1 Al"}, "top": {"eV_against_the_top_on_the_structures_mesh": 0.0, "parting_Al1–Cl2_Å": 3.4, "bonded": "Al to 4 Al and 1 Ru; Cl to 2 Al; Cl to 1 Al; H to 1 Al"}, "after": {"eV_against_the_top_on_the_structures_mesh": -0.02, "parting_Al1–Cl2_Å": 3.73, "bonded": "Al to 4 Al and 1 Ru; Cl to 2 Al; Cl to 1 Al; H to 1 Al"}}, "at_the_top": {"bonds_to_the_slab_Å": {"Al1–Al(s)": [2.56, 2.67, 3.11, 3.13], "Al1–Ru(s)": [3.04], "Cl2–Al(s)": [2.34, 2.77], "Cl3–Al(s)": [2.39], "H4–Al(s)": [1.75]}, "own_bonds_Å": {"Al1–Cl3": 2.36, "Al1–H4": 1.74}, "bader_charge_e": -1.82, "bader_charges_e": {"Al1": 0.79, "Cl2": -0.86, "Cl3": -0.89, "H4": -0.86}, "work_function_eV": {"clean": 3.36, "with_it": 4.27}, "d_band_centre_of_the_bonded_atoms_when_clean_eV": -1.24, "largest_move_of_a_slab_atom_Å": 0.18, "wavenumbers_cm-1": "38i 86 89 97 135 185 213 228 325 652 1224 1301", "structure_Å": "Al1 0.00 0.00 1.92; Cl2 -3.37 -0.35 2.19; Cl3 0.00 -2.28 2.54; H4 1.74 -0.01 1.84; Ru(s) -0.24 -0.47 -1.07; Al(s) -0.71 1.69 0.13; Al(s) 1.96 -0.06 0.10; Al(s) -2.42 -0.85 0.11; Al(s) 0.17 -2.57 0.18; Al(s) -4.74 0.73 0.04"}}, "notes": ["No barrier was sought between the gas and its adsorbed state."], "run_times": ["a search for a fragment's poses with the learned potential PET-MAD (88 atoms): 419 s on 16 vCPUs (AMD EPYC).", "a search for a step's saddles with the learned potential PET-MAD (88 atoms): 648 s on 16 vCPUs (AMD EPYC).", "rev-vdW-DF2 search for a saddle and its ends in our DFT code, with the learned potential PET-MAD choosing the steps, 2 runs (88 atoms): 464 to 885 s each on 16 vCPUs (AMD EPYC).", "rev-vdW-DF2 relaxation of a slab in our DFT code (84 atoms): 28 s on 16 vCPUs (AMD EPYC).", "rev-vdW-DF2 single point on a slab in our DFT code, with a search for lower electronic states, 3 runs (84 to 88 atoms): 19 to 356 s each on 16 vCPUs (AMD EPYC).", "r²SCAN+rVV10 single point on a slab in our DFT code, with a search for lower electronic states, 2 runs (84 to 88 atoms): 89 to 180 s each on 16 vCPUs (AMD EPYC).", "optB88-vdW single point on a slab in our DFT code, with a search for lower electronic states, 2 runs (84 to 88 atoms): 42 to 84 s each on 16 vCPUs (AMD EPYC).", "RPBE single point on a slab in our DFT code, with a search for lower electronic states, 2 runs (84 to 88 atoms): 21 to 36 s each on 16 vCPUs (AMD EPYC).", "searches for saddles and their ends with a learned potential, and not DFT (88 atoms): 17 s on one shared H100.", "rev-vdW-DF2 force constants of an adsorbate by finite differences in our DFT code (88 atoms): 410 s on 16 vCPUs (AMD EPYC)."]}